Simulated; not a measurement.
{"material": "amorphous Hf₅₁Ta₄₉ oxide", "nominal_atomic_percent": {"Hf": 15.72, "O": 69.18, "Ta": 15.1}, "how_its_cells_were_made": "The learned potential PET-MAD-S 1.6 cooled 6 melts of about 102 atoms (starting temperature 4500 K) at 98 to 99 K/ps, with its pressure corrected to DFT's, to 45% of their starting temperature, and then to 300 K in a few ps. VASP, in r²SCAN+rVV10 without spin, then relaxed each glass's atoms and volume at 0 K. Springs kept the hot anions from pairing. So fast a quench leaves more disorder than a real glass has, and the composition may really crystallise or unmix.", "cell": "Number 4 of 6. One cell's values scatter about the glass's.", "atoms_in_the_cell": {"Hf": 16, "O": 72, "Ta": 16}, "structure": {"method": "A learned potential's quench, last relaxed in r²SCAN+rVV10 by our DFT code.", "cubic_cell_side_angstrom": 10.906, "positions_angstrom": {"Hf": [[2.65, 1.1, 4.67], [10.0, 8.76, 3.07], [9.1, 10.32, 9.41], [6.59, 7.81, 7.27], [7.82, 10.66, 5.56], [6.64, 1.38, 8.58], [0.36, 6.79, 5.61], [6.89, 8.56, 2.65], [2.5, 9.67, 1.57], [0.77, 9.93, 6.41], [7.75, 1.22, 0.91], [3.69, 8.27, 4.55], [10.23, 4.85, 2.94], [5.22, 0.42, 2.92], [7.74, 2.65, 3.94], [4.37, 10.27, 7.26]], "O": [[3.8, 8.61, 0.25], [8.55, 1.75, 5.58], [5.53, 8.86, 8.88], [6.58, 0.89, 4.37], [9.31, 2.8, 1.07], [1.38, 8.26, 0.4], [9.94, 10.75, 5.76], [0.1, 8.17, 7.26], [7.26, 5.0, 10.38], [2.48, 6.69, 5.36], [2.43, 9.78, 7.9], [3.2, 4.83, 10.48], [9.25, 8.39, 1.17], [8.26, 8.64, 8.56], [5.93, 6.89, 3.44], [2.88, 8.15, 2.76], [2.51, 9.69, 5.29], [8.51, 0.71, 8.13], [5.14, 2.81, 9.87], [8.19, 6.34, 7.55], [10.59, 3.23, 6.57], [0.17, 8.57, 4.77], [2.15, 10.67, 10.53], [9.52, 5.38, 1.07], [7.7, 4.2, 5.7], [8.81, 3.92, 8.48], [6.36, 10.8, 7.07], [9.53, 0.25, 0.35], [0.51, 1.13, 3.7], [4.17, 2.11, 3.65], [3.87, 4.37, 6.09], [5.29, 9.41, 3.66], [0.08, 10.46, 8.52], [8.06, 4.59, 3.06], [3.99, 0.82, 6.05], [1.89, 2.99, 4.82], [8.37, 7.28, 3.34], [4.83, 8.5, 6.34], [4.45, 0.07, 0.79], [10.7, 5.79, 7.35], [9.84, 3.16, 4.04], [1.19, 0.99, 6.21], [2.3, 2.45, 9.73], [10.87, 6.92, 2.51], [10.47, 8.45, 9.81], [3.47, 4.86, 3.12], [1.22, 5.87, 0.25], [6.24, 6.2, 5.91], [10.9, 3.8, 10.13], [0.74, 5.2, 4.45], [5.9, 4.06, 4.18], [6.48, 8.2, 0.67], [6.35, 2.25, 2.13], [4.67, 0.46, 9.05], [3.59, 2.68, 1.14], [5.57, 5.07, 8.17], [2.25, 7.5, 9.03], [1.02, 1.87, 0.95], [3.14, 10.88, 3.03], [9.67, 6.12, 9.84], [8.79, 1.22, 2.74], [7.07, 10.79, 10.18], [4.77, 6.59, 10.15], [5.4, 4.7, 1.19], [0.9, 4.09, 2.0], [7.72, 2.4, 10.15], [7.63, 8.67, 5.95], [6.14, 2.66, 7.14], [0.4, 10.11, 2.08], [8.35, 9.72, 3.68], [9.39, 5.93, 5.12], [6.7, 10.5, 1.74]], "Ta": [[10.5, 1.78, 5.34], [10.61, 1.07, 1.88], [9.65, 7.26, 8.36], [10.46, 7.05, 0.56], [2.88, 6.84, 10.61], [1.39, 9.36, 9.44], [1.55, 3.78, 0.23], [7.38, 5.92, 4.25], [3.73, 1.6, 10.44], [5.42, 4.83, 10.14], [2.57, 4.7, 4.72], [5.7, 4.33, 6.47], [9.27, 4.53, 6.83], [8.97, 4.02, 10.48], [4.83, 3.6, 2.54], [5.55, 9.48, 10.66]]}}, "density": {"method": "The volume that VASP's r²SCAN+rVV10 gave after the learned potential's quench.", "known_error": "It was 4% from the measured density (root mean square) in 45 oxide glasses and dense films.", "g_per_cm3": 8.84}, "thermal_conductivity": {"method": "Calculated by the harmonic theory of Allen and Feldman, in r²SCAN+rVV10 without spin, by our plane-wave PAW DFT code. That relaxed the cell's atoms again at its volume, to 0.003 eV/Å, and found its force constants by perturbation theory, at 500 eV and Γ. They were interpolated to 4×4×4 wavevectors, with the long-ranged forces of the Born charges. A mode's diffusivity sums its couplings to the others by the heat flux, and we gave that sum's delta function a Gaussian's standard deviation of 1.1 meV, which is four spacings of the lower half of the modes. The modes have Bose–Einstein statistics, and the structure is frozen at every temperature. Anharmonicity, the long free paths of sound waves, any electrons' heat and a film's interfaces are left out.", "known_error": "It usually reads low, and it failed its check on films. For about 55 bulk oxide glasses at room temperature, it gave a median 0.8 of the measured value, and 0.65 to 1.1 for eight in ten. About a quarter of those were measured as diffusivities, which we multiplied by our own heat capacities. For 19 oxide and nitride films the median was 0.8 too, but that range was 0.5 to 1.6, and it predicted the changes between one laboratory's films no better than assuming none. In–Zn and In–Ga–Zn oxides read 0.45 to 0.75, and no oxide of Hf or Zr could be checked. Other temperatures are nearly unchecked, and the cold values can be much lower still, as Si₃N₄'s was at 100 K.", "at_300_k_w_per_m_k": 0.788, "along_x_y_and_z_at_300_k_w_per_m_k": [0.786, 0.797, 0.78], "by_temperature_w_per_m_k": {"100 K": 0.383, "150 K": 0.527, "200 K": 0.64, "250 K": 0.725, "300 K": 0.788, "400 K": 0.869, "500 K": 0.916, "600 K": 0.945}}, "dielectric_response": {"method": "Perturbation theory in r²SCAN+rVV10 by our DFT code, on a shifted 2×2×2 mesh, with the ions' part from the harmonic modes at Γ. One soft mode can dominate that part in a cell.", "known_error": "These weren't themselves checked against measurements. In 356 oxide cells both constants were a median 2% above those of a method in VASP, whose static constant erred by about 25% against measured oxides. That one was 1.6 to 1.8 times too high for five of nine films with much La or Zr, and only 0.4 to 0.6 of the four highest measured constants, those of Nb₂O₅, SrTa₂O₆, LaLuO₃ and a bismuth borate.", "electronic_dielectric_constant": 4.52, "static_dielectric_constant": 19.9, "mean_born_charges_e": {"Hf": 5.11, "O": -2.48, "Ta": 6.06}}, "run_times": ["r²SCAN+rVV10 relaxation, perturbation theory with a field and Allen–Feldman sums in our DFT code (104 atoms): 526 s on 16 vCPUs (AMD EPYC)."]}